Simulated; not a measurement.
{"property": "migration barrier of a dopant or an impurity", "host": "Si", "host_structure": "diamond-cubic", "guest": "Fe", "defect": "interstitial Fe", "charge": 0, "unpaired_electrons": 2, "choice_of_charge": "A rough first look in r²SCAN tried the charges +2, +1 and 0. This one was taken as the lowest of those over part of the gap. It needn't be the stable one at a given Fermi level.", "definition": "The highest point of the lowest path that was found on which the guest can travel without end in at least one direction, counted from the defect's lowest form (a form is a relaxed local minimum), at a fixed charge and spin. As for diffusion in equilibrium, the path needn't pass through that form, though a guest that starts there has to get out of it first. The guest may take a host atom's site while that atom stays beside it (within 3.3 Å for the lowest form, unless the path has a lower one, and about 4.7 Å on the way, or 0.3 Å more in the larger cell). It leaves out the energy to form the defect, and any trapping at others.", "method": "Plane-wave PAW DFT in our DFT code, on the host's r²SCAN lattice, with the supercell fixed and all atoms free. Forms were relaxed from many starts and joined by climbing-image elastic bands, in r²SCAN at 420 eV, in 64 sites with 2×2×2 k-points. The search then went on from its low forms and hops in 216 sites with one mean-value k-point. In all it took 67 relaxations and 33 bands in r²SCAN. r²SCAN's barrier is from single points on the deciding structures, at 520 eV with 2×2×2 k-points. HSE06's adds to each of those the change from r²SCAN to HSE06 in the 64-site cell, where both relaxed the forms and the bands. HSE06 had no search of its own. The number of unpaired electrons was held, and a path on which it changes could be lower. There is no zero-point, thermal, spin–orbit or added dispersion term.", "known_errors": "Against measured barriers of interstitials, r²SCAN missed 13 in covalent semiconductors, mostly silicon, by 0.11 eV on average (at worst 0.75 too low); 5 of H, Li and He in TiO₂, SnO₂ and In₂O₃ by 0.42 eV on average (at worst 1.15 too low); and 10 loosely measured ones, most in nitrides, by 0.43 eV on average (at worst 1.15 too low). HSE06 did about as well. None was of a halogen or in HfO₂, ZrO₂ or Al₂O₃, and a measured barrier can include trapping or be along a harder direction. The search can miss a lower form or path. A second one, with other random starts and twice the effort, moved 3 of 97 barriers by over 0.1 eV. VASP, on the same structures, came within 0.02 eV of 18 r²SCAN barriers of closed-shell defects in hosts with a gap, on average, and 0.11 at worst.", "migration_barrier_eV": {"r2SCAN": 0.74, "HSE06": 0.72}, "r2SCAN_barrier_is_for_travel": "in all three dimensions", "directions": {"about": "These are r²SCAN's as relaxed, and those by extent count from form A. Directions and planes are in the conventional cell, and stand for their equivalents, which together may span more dimensions than one path does. All but the lowest had a lighter search, and so are upper bounds.", "r2SCAN_barriers_by_extent_of_travel_eV": {"in all three dimensions": 0.73}}, "path": {"about": "Structures and energies here are r²SCAN's as relaxed, before the final single points, and energies count from form A. A letter stands for all of a form's copies by symmetry, and a hop may be taken either way. Up to five of the lowest forms are listed, with those on the path. Other atoms than those named may lie well off their sites.", "forms": {"A": {"r2SCAN_energy_eV": 0.0, "is": "Fe between the sites. Nearest to the guest are 4 Si at 2.38 to 2.39 Å and 6 Si at 2.72 to 2.73 Å."}, "B": {"r2SCAN_energy_eV": 0.65, "is": "Fe between the sites. Nearest to the guest are 6 Si at 2.30 to 2.37 Å."}}, "hops": [{"hop": 1, "between": ["A", "B"], "largest_moves": "Fe by 1.2 Å", "r2SCAN_energies_along_it_eV": [0.0, 0.28, 0.73, 0.65, 0.64], "is_the_highest": true, "its_moments_or_occupations_change_on_the_way": true}], "a_sequence_of_hops_that_repeats": [1, 1], "at_the_highest_saddle": "Nearest to the guest are 6 Si at 2.31 to 2.41 Å."}, "r2SCAN_as_relaxed_by_sites_in_the_supercell_eV": {"64": 0.74, "216": 0.73, "64, for the larger cell's form and saddle": 0.74}, "structures": {"about": "The cells are the host's r²SCAN ones. The atoms are those within 4.5 Å of the guest, in Å from it, as r²SCAN relaxed them. The saddle needn't lie beside the lowest form.", "space_group": "Fd-3m (227)", "conventional_cell_ang": [[5.444, 0.0, 0.0], [0.0, 5.444, 0.0], [0.0, 0.0, 5.444]], "supercell_ang": [[0.0, -16.332, 0.0], [-16.332, 0.0, 0.0], [0.0, 0.0, -16.332]], "lowest_form": ["Fe 0.00 0.00 0.00", "Si -1.37 1.37 -1.37", "Si 1.39 -1.39 -1.37", "Si 1.39 1.37 1.39", "Si -1.37 -1.39 1.39", "Si -2.72 0.00 0.01", "Si 0.01 0.00 -2.72", "Si 0.01 2.72 0.00", "Si 0.00 -2.73 0.00", "Si 0.00 0.00 2.73", "Si 2.73 0.00 0.00"], "highest_saddle": ["Fe 0.00 0.00 0.00", "Si 0.92 -0.92 1.91", "Si -0.43 0.43 -2.24", "Si 0.94 1.94 -0.88", "Si -1.94 -0.94 -0.88", "Si 2.31 0.50 0.47", "Si -0.50 -2.31 0.47", "Si -1.81 1.81 1.82", "Si -0.46 0.46 3.23", "Si -0.47 3.23 0.48", "Si -3.23 0.46 0.48", "Si 3.63 -0.89 -0.89", "Si 0.89 -3.63 -0.89", "Si 0.91 -0.91 -3.63", "Si 2.25 -2.26 -2.24", "Si -1.81 1.81 -3.56", "Si 3.62 1.84 1.86", "Si -1.84 -3.62 1.87"]}, "warnings_in_any_run_including_those_set_aside": {"cutoff_below_recommended": "The cutoff of 420 eV is below the recommended 500 eV.", "changed_orbitals": "An atom's p, d or f electrons moved to other orbitals or atoms between two SCF runs.", "neb_electronic_states": "The barrier may be based on energies from two different electronic states.", "neb_end_point": "The last end point has a residual force of 0.0586 eV/Å, so the barrier from this end point is underestimated."}, "run_times": ["a first look at one charge, with several r²SCAN relaxations side by side, in our DFT code (65 atoms): 522 s on 16 vCPUs (AMD EPYC).", "a stretch of the search, which is many r²SCAN relaxations and elastic bands, in our DFT code, 6 runs (65 to 217 atoms): 1,977 to 7,857 s each on 16 vCPUs (AMD EPYC).", "r²SCAN single point, in our DFT code, 4 runs (65 atoms): 18 to 88 s each on 16 vCPUs (AMD EPYC).", "r²SCAN single point, at the higher cutoff and on the finer mesh, in our DFT code, 2 runs (217 atoms): 334 to 579 s each on 16 vCPUs (AMD EPYC).", "relaxations in r²SCAN and then in HSE06, in our DFT code (65 atoms): 274 s on 16 vCPUs (AMD EPYC).", "elastic bands in r²SCAN and then in HSE06, with their ends' relaxations, in our DFT code (65 atoms): 1,222 s on 16 vCPUs (AMD EPYC).", "elastic bands in r²SCAN and then in HSE06, with their ends' relaxations, in our DFT code (65 atoms): 1,533 s on 32 vCPUs (AMD EPYC).", "HSE06 single point, in our DFT code (65 atoms): 276 s on 16 vCPUs (AMD EPYC)."]}